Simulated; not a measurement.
{"formula": "Ag2AuSn", "space_group": "I-4m2", "property": "orbital make-up of the electronic states", "method": {"name": "r²SCAN, with Löwdin's projections of the states", "program": "our DFT code", "known_error": "In our tests on 61 crystals, our DFT code and VASP agreed within 0.05 eV on a centre and 1 point on a share nine times in ten, but another choice of orbitals often changes a share by 10 to 60% of itself, and typically moves a centre by 0.1 eV, or by 0.3 for an early metal's d and 0.7 for a metal's p."}, "notes": ["Our DFT code projects the states on free atoms' orbitals, made orthogonal by Löwdin's method, and our own script averages over energy, so counts and shares are approximate.", "A shell's centre is the mean energy of the middle 80% of its filled states, over all its element's atoms, and its marks are the means around their 10% and 90% points. Its count includes its share of the bonds, so a formally empty shell has one too.", "Energies are from the Fermi level, and states are counted down to −12 eV, or −17 for Sn 5s and Sn 5p. A shell may have gaps between its marks, so its centre is a mean and needn't be a level. Weight in a distant band can pull a mark far out, and the centre too.", "Densities of states are of both spins, and are converged to about 5%, except beside narrow peaks and in dips. Those at the Fermi level are averaged over about 0.1 eV, so beside a steep edge they take in its tail.", "The rest of the states lies in shells that aren't named, such as most elements' outer s, or in no orbital, as between the atoms. Most metals' empty p shells aren't projected on, so their neighbours' counts and shares take in part of that weight.", "These states are calculated without spin–orbit coupling, which would split Au 5d and Sn 5p."], "structure": {"cell": {"a": 4.37, "c": 7.936}, "sites": [["Ag", "2a", 0, 0, 0], ["Ag", "2c", 0, 0.5, 0.25], ["Au", "2b", 0, 0, 0.5], ["Sn", "2d", 0, 0.5, 0.75]], "relaxed_in": "r²SCAN", "starting_structure": "a calculated one from the Alexandria database"}, "values": {"filled_shells": {"Ag 4d": {"electrons_per_atom": 9.8, "centre_eV": -5.11, "lower_mark_eV": -6.3, "upper_mark_eV": -3.8}, "Au 5d": {"electrons_per_atom": 9.7, "centre_eV": -4.83, "lower_mark_eV": -6.2, "upper_mark_eV": -3.4}, "Sn 5s": {"electrons_per_atom": 1.7, "centre_eV": -7.43, "lower_mark_eV": -9.8, "upper_mark_eV": -1.4}, "Sn 5p": {"electrons_per_atom": 3.1, "centre_eV": -3.75, "lower_mark_eV": -6.8, "upper_mark_eV": -0.7}}, "states_at_the_fermi_level_per_eV_per_atom": 0.2, "mean_states_per_eV_per_atom_in_ranges_from_the_fermi_level": {"−1.5 to 0 eV": 0.3, "−0.3 to 0 eV": 0.22, "0 to 0.3 eV": 0.21, "0 to 1.5 eV": 0.3}, "shares_at_the_fermi_level_percent": {"Sn 5p": 50, "Ag 4d": 9, "Au 5d": 7, "Sn 5s": 6, "the rest": 29}, "states_at_the_fermi_level_per_eV_per_atom_of_its_element": {"Ag 4d": 0.035, "Au 5d": 0.058, "Sn 5s": 0.047, "Sn 5p": 0.41}}, "ground_state": {"method": "r²SCAN", "program": "our DFT code", "energy_above_hull_meV_per_atom": 57, "magnetic_order": "none"}, "notes_on_the_results": {"notes": ["Within 1.5 eV of the Fermi level the density of states, per eV and atom and averaged over about 0.1 eV, is highest (0.39) at +0.65 eV. Within 1.5 eV of the Fermi level it is lowest (0.20) at +0.05 eV."]}, "run_times": {"this_property": ["Our DFT code, r²SCAN single point with density of states (4 atoms, 9×9×9 k-mesh, 17×17×17 k-mesh for the density of states): 43 s on 4 vCPUs (AMD EPYC)."]}}